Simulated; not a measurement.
{"material": "amorphous SiO₂/largely crystalline HfO₂ with an oxide layer of 50% Bi and 50% Ge", "family": "dipole layers between amorphous silica and largely crystalline hafnia", "design": {"dopant": "Ge", "codopant": "Bi", "share": 50}, "added_cations_1e14_per_cm2": {"Bi": 3.63, "Ge": 3.63}, "method": "Learned potentials made this structure. NEP89 quenched the two films, and PET-MAD relaxed them, and then, with every mass set to 25 u, melted the middle of the stack at 5000 K, held it at 3200 K for 4.5 ps, cooled it to 1400 K in 9 ps and then to 100 K, and relaxed it. r²SCAN at 500 eV (PAW, Γ point, dipole correction) then relaxed it for up to 12 steps, towards 0.12 eV/Å. Atoms tagged 0 stayed where the potentials put them, and those tagged 2 moved as one body. The undoped stacks' and crystalline oxides' values were calculated beforehand in the DFT code, with the same PAW files. A threshold shift is the vacuum step of a blank, which is the same stack with a layer of HfO₂, less this stack's.", "check_against_measurements": "This method missed its check: for six elements, differences between mean shifts were 0.32 V off, where 0.25 was allowed and predicting no change gives 0.44. That supports a large change's direction, and not its size. The other quantities are unchecked. No measured shift was compared for Bi. No measured shift was compared for Ge.", "limits": "There is no silicon channel, gate metal or fixed charge, and the layer was put at the interface by hand. The potentials have no explicit long-range electrostatics. PET-MAD's energies favour large dipoles more than r²SCAN's do, so it probably exaggerates differences between layers. The slab's free faces can set its gap. The melt's height is fixed by an assumed volume for each oxide, which the added thickness mostly repeats.", "note": "This is one small glass. Its step scatters from glass to glass by 0.6 to 1.2 V, depending on the layer, so only the mean of many is a prediction. A state's shares are as the DFT code divides it among the atoms, and another division would give other shares.", "zero_of_the_shifts": "The blank only adds HfO₂ to HfO₂, which should shift nothing, yet its vacuum step lies 0.26 ± 0.05 V from that of the stack with no layer, for an unknown cause. So the zero of these shifts is unsure by about that much, and those from the blank were mostly more negative than the measured ones.", "threshold_shift_of_all_cells_V": {"mean": -0.493, "standard_error": 0.067, "cells": 128, "mean_from_the_stack_with_no_layer": -0.228}, "r2SCAN": {"vacuum_step_hafnia_less_silica_eV": -0.863, "slab_gap_eV": 3.518, "highest_filled_state_shares": {"Si": 0.0, "O": 0.94, "Hf": 0.06, "Ge": 0.0, "Bi": 0.0}, "lowest_empty_state_shares": {"Si": 0.0, "O": 0.45, "Hf": 0.05, "Ge": 0.01, "Bi": 0.49}, "threshold_shift_V": -0.533, "largest_force_left_eV_per_angstrom": 0.119, "dopants": {"Bi": {"effective_coordination_number": 3.65, "oxygen_bond_angstrom": 2.211, "share_of_its_oxygens_on_Si": 0.08, "share_of_its_oxygens_on_Hf": 0.62}, "Ge": {"effective_coordination_number": 3.96, "oxygen_bond_angstrom": 1.751, "share_of_its_oxygens_on_Si": 0.25, "share_of_its_oxygens_on_Hf": 0.5}}, "Si_O_Si_bridges": 45, "oxygens_on_one_Si": 6, "O_O_bonds": 0}, "structure_from_the_learned_potentials": {"cell_angstrom": [10.5, 10.5, 29.0], "elements": "Si O O Si O O O O O O O O O O Si O O O O Si O Si O Si O O O Si O O Si O Si Si O O O O O Si O O Si Si Si Si Si O O O O O O Si Si O O O Si Si Si Si O O O O O O Si Si O O O O Hf O O Hf Hf O O Hf O O O O O Hf Hf O O Hf Hf O O Hf O O O O O Hf O O O Hf Hf Hf O O Hf O O O Hf O O O O O O O O Hf O Hf Hf Hf Hf O O O O O O O O Hf Hf Hf Hf O O O O O Ge O O O O O Ge O O O Bi Ge O Bi Ge O Bi Bi O O", "tags": "1001111100110100100000001010110110011001000101000001100100111100111110012212212222211111122211212111212122211212122211221122112121112212122211111111111111111111111111", "positions_angstrom": [[5.86, 5.293, 9.677], [6.033, 1.217, 6.115], [3.886, 8.082, 8.431], [3.418, 4.735, 11.607], [1.163, 2.26, 12.062], [10.36, 10.057, 16.61], [9.512, 0.467, 10.049], [6.749, 3.98, 10.069], [4.447, 2.524, 7.842], [1.002, 2.716, 5.079], [3.598, 3.133, 11.87], [8.461, 2.46, 11.533], [8.086, 0.843, 7.801], [1.592, 7.594, 9.618], [3.244, 1.565, 8.372], [6.092, 9.52, 7.648], [8.861, 4.898, 11.463], [9.304, 9.105, 7.85], [6.905, 5.936, 5.844], [1.547, 9.244, 5.682], [5.449, 5.414, 8.094], [9.769, 4.477, 8.311], [0.288, 3.91, 7.211], [2.596, 6.413, 5.805], [6.308, 8.522, 11.995], [10.462, 9.365, 5.403], [7.683, 9.254, 9.733], [6.982, 0.121, 6.818], [3.767, 8.107, 12.995], [4.529, 5.231, 10.565], [2.14, 1.703, 5.693], [8.365, 7.175, 12.444], [6.858, 7.032, 11.901], [4.805, 9.402, 8.619], [7.857, 9.764, 5.749], [9.076, 3.362, 9.207], [2.063, 5.121, 10.856], [8.753, 5.523, 7.621], [1.642, 5.239, 5.207], [2.618, 1.875, 11.434], [5.622, 3.816, 5.943], [9.032, 7.354, 5.786], [8.516, 5.862, 6.057], [8.857, 0.901, 11.493], [4.952, 2.414, 6.291], [0.343, 1.714, 13.379], [9.152, 8.893, 6.215], [4.192, 6.049, 5.786], [2.104, 0.169, 5.141], [2.278, 7.878, 5.1], [9.487, 4.816, 5.196], [2.65, 1.922, 9.815], [0.271, 6.693, 11.692], [5.515, 5.344, 6.458], [2.284, 7.912, 8.183], [5.222, 9.81, 10.124], [2.138, 6.531, 7.36], [2.01, 1.713, 7.329], [8.692, 10.198, 8.87], [1.023, 6.239, 10.33], [9.495, 6.04, 12.413], [8.268, 3.703, 10.566], [3.814, 0.082, 8.209], [1.738, 9.137, 7.286], [0.08, 5.46, 9.31], [9.855, 0.569, 12.725], [6.696, 6.533, 10.346], [7.352, 0.324, 11.682], [6.62, 9.63, 10.896], [0.465, 4.179, 5.621], [3.65, 2.209, 5.344], [3.507, 5.329, 13.116], [7.239, 10.106, 23.855], [1.991, 3.095, 23.872], [10.188, 6.815, 18.593], [1.991, 10.1, 23.86], [4.434, 6.592, 23.921], [7.15, 8.327, 19.813], [5.863, 3.095, 22.381], [9.678, 3.099, 23.918], [7.238, 3.102, 23.848], [0.618, 10.1, 22.389], [9.68, 6.602, 23.912], [1.351, 1.306, 14.577], [7.664, 9.58, 15.462], [0.96, 10.128, 20.281], [6.019, 3.122, 20.299], [5.31, 3.032, 16.863], [2.307, 4.672, 19.845], [1.991, 6.602, 23.871], [4.434, 3.09, 23.916], [0.62, 3.101, 22.397], [2.194, 2.392, 16.215], [6.023, 4.188, 15.264], [10.003, 4.85, 22.103], [4.839, 9.929, 18.148], [2.027, 8.348, 21.909], [8.213, 0.288, 18.509], [3.15, 2.904, 19.879], [4.721, 6.787, 15.392], [7.275, 8.349, 21.904], [2.423, 8.256, 19.854], [10.002, 8.351, 22.097], [4.87, 9.991, 16.138], [2.03, 4.852, 21.916], [8.533, 8.35, 23.486], [3.283, 1.342, 23.494], [7.071, 1.382, 19.658], [0.801, 6.805, 20.323], [7.277, 4.858, 21.9], [2.063, 1.215, 19.649], [4.434, 10.092, 23.919], [8.917, 5.354, 19.1], [9.68, 10.1, 23.912], [8.53, 1.35, 23.483], [7.274, 1.351, 21.897], [1.235, 8.238, 18.159], [8.995, 8.319, 19.267], [10.002, 1.353, 22.099], [4.747, 1.343, 22.097], [6.328, 6.547, 20.19], [6.39, 4.611, 17.806], [4.752, 4.846, 22.106], [3.283, 8.342, 23.494], [5.617, 1.432, 18.159], [7.123, 4.688, 19.746], [8.53, 4.85, 23.486], [8.611, 9.3, 17.192], [5.864, 10.096, 22.386], [8.344, 2.928, 19.3], [6.603, 1.756, 15.534], [3.452, 10.18, 19.704], [2.027, 1.355, 21.909], [4.75, 8.344, 22.103], [6.096, 10.059, 20.207], [7.24, 6.601, 23.865], [1.28, 4.032, 15.515], [0.621, 6.601, 22.394], [5.869, 6.596, 22.391], [3.286, 4.843, 23.499], [10.092, 3.544, 18.529], [3.284, 6.388, 19.781], [2.203, 8.467, 15.698], [4.036, 2.292, 15.188], [5.475, 0.262, 13.667], [0.945, 5.093, 18.297], [4.476, 6.693, 13.661], [6.039, 6.165, 12.996], [9.75, 5.586, 13.958], [2.552, 0.367, 17.344], [3.48, 3.569, 17.291], [6.529, 8.72, 17.96], [10.159, 4.193, 14.957], [3.798, 8.22, 18.108], [0.598, 3.214, 20.246], [3.174, 0.503, 11.999], [3.084, 6.781, 16.745], [6.265, 0.034, 15.245], [9.171, 7.322, 16.903], [3.389, 9.993, 13.874], [1.456, 9.528, 16.886], [9.795, 2.839, 13.931], [5.582, 2.611, 13.76], [7.358, 5.659, 16.144], [0.93, 2.199, 17.871], [9.115, 4.26, 16.392]]}, "structure_after_r2SCAN": {"cell_angstrom": [10.5, 10.5, 29.0], "elements": "Si O O Si O O O O O O O O O O Si O O O O Si O Si O Si O O O Si O O Si O Si Si O O O O O Si O O Si Si Si Si Si O O O O O O Si Si O O O Si Si Si Si O O O O O O Si Si O O O O Hf O O Hf Hf O O Hf O O O O O Hf Hf O O Hf Hf O O Hf O O O O O Hf O O O Hf Hf Hf O O Hf O O O Hf O O O O O O O O Hf O Hf Hf Hf Hf O O O O O O O O Hf Hf Hf Hf O O O O O Ge O O O O O Ge O O O Bi Ge O Bi Ge O Bi Bi O O", "tags": "1001111100110100100000001010110110011001000101000001100100111100111110012212212222211111122211212111212122211212122211221122112121112212122211111111111111111111111111", "positions_angstrom": [[5.87, 5.228, 9.662], [6.033, 1.217, 6.115], [3.886, 8.082, 8.431], [3.393, 4.659, 11.565], [1.056, 2.227, 12.009], [10.156, 9.922, 16.424], [9.494, 0.426, 10.046], [6.776, 3.918, 9.996], [4.447, 2.524, 7.842], [1.002, 2.716, 5.079], [3.503, 3.057, 11.854], [8.395, 2.388, 11.488], [8.086, 0.843, 7.801], [1.586, 7.597, 9.616], [3.244, 1.565, 8.372], [6.092, 9.52, 7.648], [8.868, 4.829, 11.443], [9.304, 9.105, 7.85], [6.905, 5.936, 5.844], [1.547, 9.244, 5.682], [5.449, 5.414, 8.094], [9.769, 4.477, 8.311], [0.288, 3.91, 7.211], [2.596, 6.413, 5.805], [6.281, 8.441, 11.958], [10.462, 9.365, 5.403], [7.665, 9.222, 9.721], [6.982, 0.121, 6.818], [3.75, 8.007, 12.915], [4.564, 5.098, 10.569], [2.14, 1.703, 5.693], [8.37, 7.123, 12.386], [6.856, 6.964, 11.879], [4.805, 9.402, 8.619], [7.857, 9.764, 5.749], [9.117, 3.326, 9.19], [2.088, 5.095, 10.761], [8.753, 5.523, 7.621], [1.642, 5.239, 5.207], [2.513, 1.817, 11.4], [5.622, 3.816, 5.943], [9.032, 7.354, 5.786], [8.516, 5.862, 6.057], [8.811, 0.838, 11.478], [4.952, 2.414, 6.291], [0.252, 1.65, 13.324], [9.152, 8.893, 6.215], [4.192, 6.049, 5.786], [2.104, 0.169, 5.141], [2.278, 7.878, 5.1], [9.487, 4.816, 5.196], [2.599, 1.913, 9.788], [0.299, 6.634, 11.698], [5.515, 5.344, 6.458], [2.284, 7.912, 8.183], [5.211, 9.805, 10.125], [2.138, 6.531, 7.36], [2.01, 1.713, 7.329], [8.671, 10.181, 8.866], [1.03, 6.227, 10.311], [9.498, 5.986, 12.381], [8.281, 3.646, 10.534], [3.814, 0.082, 8.209], [1.738, 9.137, 7.286], [0.058, 5.476, 9.303], [9.799, 0.475, 12.697], [6.698, 6.466, 10.327], [7.321, 0.25, 11.702], [6.598, 9.571, 10.893], [0.465, 4.179, 5.621], [3.65, 2.209, 5.344], [3.48, 5.251, 13.068], [6.914, 10.015, 23.676], [1.666, 3.004, 23.693], [9.934, 6.678, 18.418], [1.666, 10.009, 23.681], [4.11, 6.501, 23.742], [6.879, 8.228, 19.634], [5.539, 3.004, 22.202], [9.354, 3.008, 23.739], [6.914, 3.012, 23.669], [0.294, 10.01, 22.21], [9.355, 6.511, 23.733], [1.255, 1.205, 14.499], [7.472, 9.415, 15.314], [0.646, 10.034, 20.101], [5.747, 3.033, 20.113], [5.168, 2.933, 16.697], [2.007, 4.567, 19.688], [1.666, 6.511, 23.692], [4.11, 2.999, 23.737], [0.296, 3.011, 22.218], [2.064, 2.28, 16.127], [5.911, 4.055, 15.077], [9.679, 4.759, 21.924], [4.582, 9.843, 17.994], [1.702, 8.257, 21.73], [7.983, 0.146, 18.408], [2.847, 2.804, 19.734], [4.651, 6.665, 15.35], [6.95, 8.259, 21.725], [2.145, 8.163, 19.694], [9.677, 8.26, 21.918], [4.668, 9.884, 15.967], [1.705, 4.762, 21.737], [8.208, 8.26, 23.307], [2.958, 1.252, 23.315], [6.811, 1.28, 19.5], [0.517, 6.702, 20.148], [6.952, 4.767, 21.72], [1.765, 1.112, 19.504], [4.109, 10.002, 23.74], [8.677, 5.226, 18.959], [9.355, 10.01, 23.732], [8.205, 1.259, 23.304], [6.949, 1.26, 21.718], [0.994, 8.112, 17.978], [8.723, 8.174, 19.09], [9.678, 1.262, 21.92], [4.422, 1.252, 21.918], [6.054, 6.455, 20.003], [6.166, 4.578, 17.612], [4.428, 4.756, 21.927], [2.958, 8.251, 23.315], [5.399, 1.319, 17.978], [6.858, 4.596, 19.571], [8.206, 4.759, 23.307], [8.409, 9.193, 17.06], [5.54, 10.005, 22.207], [8.053, 2.82, 19.076], [6.474, 1.609, 15.399], [3.15, 10.079, 19.538], [1.702, 1.264, 21.73], [4.426, 8.253, 21.924], [5.788, 9.958, 20.017], [6.916, 6.51, 23.686], [1.164, 3.928, 15.427], [0.296, 6.51, 22.215], [5.545, 6.506, 22.212], [2.961, 4.752, 23.32], [9.819, 3.428, 18.331], [2.994, 6.282, 19.587], [2.031, 8.303, 15.545], [3.919, 2.192, 15.054], [5.322, 0.12, 13.521], [0.693, 4.976, 18.11], [4.45, 6.609, 13.612], [6.044, 6.101, 12.988], [9.72, 5.521, 13.917], [2.352, 0.234, 17.151], [3.35, 3.46, 17.164], [6.278, 8.62, 17.784], [10.035, 4.101, 14.901], [3.564, 8.121, 17.971], [0.287, 3.132, 20.078], [3.022, 0.42, 11.928], [2.921, 6.641, 16.64], [6.098, -0.1, 15.105], [8.924, 7.207, 16.735], [3.252, 9.873, 13.792], [1.254, 9.388, 16.7], [9.68, 2.747, 13.873], [5.479, 2.475, 13.612], [7.139, 5.608, 15.941], [0.715, 2.09, 17.72], [8.948, 4.158, 16.292]]}, "run_times": ["melt and quench of 2 cells with the learned potential PET-MAD, 64 runs (166 atoms): 2,166 to 7,622 s each on 4 vCPUs (AMD EPYC, Intel Xeon).", "r²SCAN relaxation, 128 runs (166 atoms): 136 to 1,329 s each on 16 vCPUs (AMD EPYC, Intel Xeon).", "HSE06 single point, 4 runs (166 atoms): 404 to 640 s each on 16 vCPUs (AMD EPYC, Intel Xeon)."]}